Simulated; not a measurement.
{"formula": "Ga7BN8", "space_group": "Cm", "property": "point defect", "of": {"defect": "B vacancy"}, "method": {"name": "r²SCAN supercell at one k-point, searched from several starting structures in PBEsol, corrected for its size, and set against HSE06's band edges, with the energies of the states that are stable or nearly so from a larger supercell of 128 atoms", "program": "VASP 6.6.1, with our DFT code for the band edges and the permittivity, and pydefect 0.10.1 for the correction", "known_error": "This sort of defect wasn't checked systematically, but donors' levels deeper than 0.1 eV were 0.4 eV from measured ones on average, and anion vacancies' 0.6 eV, and localised holes were up to 0.8 eV too deep; formation energies were 0.5 eV off for Schottky and Frenkel pairs, nearly all in halides, and a like calculation of neutral oxygen vacancies was 0.8 eV off; those tests had no larger supercell."}, "notes": ["Charges from +3 to −3 were calculated, in a supercell of 64 atoms whose images lie 9.6 Å apart. There, at one mean-value k-point, away from Γ, VASP relaxed 48 defect structures with PBEsol, and then, with r²SCAN, the best at each charge that the defect held. A relaxation stops, often at its first step in the second functional, once it is predicted to gain under 4 meV more in the first or 8 meV in the second, and that gain is counted. One that runs out of steps may have up to 50 meV left. The size correction (after Kumagai and Oba) uses a static permittivity of 10.2 to 10.7 by axis.", "The remaining notes are on the crystal's structure and ground state.", "The gap in r²SCAN is typically 20 to 30% too narrow, by our tests."], "caution": "Some of these results are doubtful; see the notes after them.", "structure": {"cell": {"a": 10.127, "b": 6.215, "c": 7.377, "beta": 133.1}, "sites": [["Ga", "2a", 0, 0, 0], ["Ga", "2a", 0.0972, 0, 0.6761], ["Ga", "2a", 0.5184, 0, 0.0025], ["Ga", "4b", 0.2661, 0.2506, 0.5136], ["Ga", "4b", 0.3446, 0.2446, 0.1737], ["B", "2a", 0.5934, 0, 0.6744], ["N", "2a", 0.3287, 0, 0.0038], ["N", "2a", 0.4301, 0, 0.6711], ["N", "2a", 0.792, 0, 0.9683], ["N", "2a", 0.9101, 0, 0.6752], ["N", "4b", 0.0777, 0.2775, 0.5267], ["N", "4b", 0.1548, 0.2452, 0.1754]], "relaxed_in": "r²SCAN", "starting_structure": "an ordered model of a disordered alloy, made by putting other elements into a structure from the Materials Project or the Crystallography Open Database and relaxing it with the learned potential PET-OMat"}, "values": {"host_band_gap_eV": 3.4, "stable_charges": null, "transition_levels": [{"charges": "-1/-2", "above_valence_band_eV": null, "below_conduction_band_eV": null}, {"charges": "-2/-3", "above_valence_band_eV": 2.11, "below_conduction_band_eV": 1.28, "kind": "hole localised at the defect"}], "formation_energy_with_fermi_level_at_valence_band_top_eV": {"-1": null, "-2": 7.41, "-3": 9.53}, "formation_energy_with_fermi_level_in_mid_gap_eV": 4.02, "growth_for_these_energies": {"favours_the_defect": "most", "chemical_potentials_from_elements_at_0_K_eV": {"B": -1.73}, "in_equilibrium_with": ["the phases into which the crystal would decompose, in its place", "N₂ gas at 1000 K and 1 bar", "solid BN from the Materials Project"]}, "opposite_growth": {"chemical_potentials_from_elements_at_0_K_eV": {"B": -1.45}, "in_equilibrium_with": ["the phases into which the crystal would decompose, in its place", "elemental Ga", "solid BN from the Materials Project", "solid GaN from the Materials Project"], "adds_to_formation_energy_eV": 0.28}, "unpaired_electrons": {"-2": 1, "-3": 0}, "capture_of_a_carrier": {"charge_before": -2, "captures": "electron", "zero_phonon_line_eV": 1.28, "relaxation_energy_eV": 0.6, "mean_phonon_energy_meV": 60, "huang_rhys_factor": 10.1, "classical_barrier_to_nonradiative_capture_eV": 0.19, "emission_peak_if_radiative_eV": 0.68, "emission_width_at_300_K_eV": 0.49}}, "ground_state": {"method": "r²SCAN", "program": "our DFT code", "energy_above_hull_meV_per_atom": 136, "magnetic_order": "none"}, "notes_on_the_results": {"notes": ["Aligned by the mean electrostatic potential, HSE06's valence-band top lies 0.57 eV below r²SCAN's, and its conduction-band bottom 0.30 eV above r²SCAN's, whose gap is 2.53 eV with the supercell's settings. Unless it is said below, a deep level stays put while those edges move, so its depth changes by that edge's shift.", "With r²SCAN, VASP also relaxed the states that are stable or nearly so in a larger supercell, of 128 atoms whose images lie 11.9 Å apart, and corrected them likewise. That changed their energies by +0.37 eV at 0, +0.22 eV at −2 with the hole trapped and +0.35 eV at −3. The results include those changes, while the structures, the relaxation that follows a capture and any other state's energy are the first cell's. Counting from the valence-band top, the first cell alone gave (0/−2) unsettled at 0.69 eV; (−2/−3) at 1.98 eV. A still larger cell might move (−2/−3) and the formation energy by up to as much again, either way.", "The level (−1/−2) isn't given: a further hole may well be held like the one before it, but this method can't show how deeply. At the level (−2/−3) the hole is localised on a single N (one with 3 Ga neighbours). Its energy is taken from the orbital that it empties, in the distorted cell with that orbital filled, since r²SCAN would spread it out, and moves with the valence-band top from r²SCAN to HSE06. It isn't clear whether one of its orbitals shifts with a band edge from r²SCAN to HSE06, which leaves its donor level unsettled.", "At a charge of −3, its 4 nearest N (at first 1.64 to 1.70 Å away) move by 0.4 to 0.7 Å outwards. At a charge of 0, with one unpaired electron and 63% of the atoms' spin on one N, one N atom nearby moves 1.8 Å, into the empty site, and then has 1 N at 1.26 Å. At a charge of −2 the defect has the localised hole. 62% of its orbital is on one N. The N's 3 bonds to Ga, of 1.84 Å, lengthen by 0.05 Å.", "These energies put the crystal 136 meV per atom above its competing phases of other formulas, so it is taken as level with them, which narrows the chemical potentials' range or fixes them.", "At a charge of −2 the defect can capture an electron from the conduction-band bottom, which frees 1.28 eV. The atoms then move, by 1.6 amu^½ Å in mass-weighted distance, and give 0.60 eV to phonons, so the emission peaks at 0.68 eV. Of that relaxation, 0.24 eV is the correction for the cell's size, mostly for the ions' polarisation beyond it. The motion and its forces are only those within the cell. By the forces that set off that motion, the phonons' mean energy is 60 meV, and so the Huang–Rhys factor is 10. That makes the band 0.45 eV wide at half its height in the cold, and 0.49 eV at 300 K. The two states' parabolas cross 0.19 eV up, which is the classical barrier to capture without light. Any error in HSE06's gap passes into these energies. Stiff modes rule the phonons' mean energy, so the Huang–Rhys factor is a lower bound. In our tests in GaN, this method's emission peaks were 0.15 to 0.9 eV too low.", "At a charge of −1 or above, the vacancy's holes can bond the anions around it in many ways. So further starting structures brought those anions together, or moved one towards the empty site. The most promising new structures, if any, were also relaxed in r²SCAN, and count where it finds them clearly lower. A still lower one isn't ruled out. At a charge of +1, r²SCAN's own state would be stable. It is left out, since this method can't put a further hole's energy on the same footing as the trapped first one's, so the defect may well turn positive.", "These further numbers aren't settled. States at a charge of +3, +1 and −1 aren't counted, since this method can't put a further, loosely held hole on the same footing as the trapped first one. If they are counted, then by r²SCAN's own states, at +3, +2, +1, 0, −1, −2 and −3, without the trapped one, (+3/+1) lies 0.59 eV above the valence-band top, (+1/−1) lies 1.02 eV above the valence-band top, (−1/−3) lies 1.60 eV above the valence-band top and the metastable (−1/−2) lies 1.61 eV above the valence-band top. A carrier in a wide orbital is counted from its band edge there, and moves with it from r²SCAN to HSE06. The energy of so spread a hole depends on the cell. At its one k-point, the perfect crystal's highest filled level lies 0.12 eV below the valence-band top.", "A separate search, for the crystal's neutral vacancies, which our DFT code relaxed from a learned potential's guesses, found this defect lower without the larger supercell, with a formation energy at the valence-band top of 4.59 eV at a charge of 0. So which charges are stable isn't settled, nor is any level or energy that this undercuts. With the Fermi level at the valence-band top, N on B's site and a distant vacancy of N together cost 3.1 eV less, so there this vacancy may turn into such a pair. Whether a charge more positive than −1 is stable isn't known, since that turns on an energy that this method can't give.", "These numbers aren't settled, and are only for information. The charges that came out stable are 0, −2 and −3. With the Fermi level at the valence-band top, the formation energy came out at 6.20 eV at a charge of 0 and 7.16 eV or less at −1. A bound isn't a run's energy, but that of the next charge with a weakly bound carrier added. Counted from the valence-band top, the runs put the level (0/−2) at 0.61 eV.", "N₂ is taken as no richer than at 1000 K and 1 bar, and all else is at 0 K. With the Fermi level less than 0.22 eV below the conduction-band bottom its energy is below zero, so it would form until it had pushed the Fermi level back. No growth is in equilibrium with so unstable a crystal. Its own atoms' chemical potentials are on average 0.14 eV higher than those that are used, and one element's may be many times that, which would shift the formation energies, but not the levels.", "The size correction reaches 2.0 eV in the first supercell, so the energy at a charge of −3 is less sure. Only the nearest neighbours are listed, so longer bonds may be left out. HSE06 often makes so wide a gap too narrow, by a few tenths of an eV or, in the widest, by over 2 eV, so levels may lie further from one edge or both than is given, and one just inside the true gap may be missed. The edges' error also passes into the formation energies of charged states, and of those with a shallow or localised carrier."]}, "run_times": {"this_property": ["Our DFT code, r²SCAN single point (16 atoms, 63 k-points): 9 s on 4 vCPUs (AMD EPYC 9R45).", "Our DFT code, HSE06 single point with band energies (16 atoms, 63 k-points, bands at 2 k-points): 90 s on 16 vCPUs (AMD EPYC).", "Our DFT code, r²SCAN single point with band energies (16 atoms, 108 k-points, bands at 4 k-points): 35 s on 4 vCPUs (Intel Xeon).", "Our DFT code, r²SCAN DFPT Γ-point phonons, permittivity and Born charges with their ground state (16 atoms, 100 k-points, further k-points of its own for the field's response): 64 s on 16 vCPUs (AMD EPYC).", "pydefect, finite-size charge corrections, 63 runs: 2 to 4 s each on 4 vCPUs, summing to 2.6 min.", "Its runs, timed or not, include those on the perfect crystal, and any on an element, but not those behind its hull of competing phases."]}}